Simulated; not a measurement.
{"formula": "YAuZn2", "space_group": "Cmcm", "property": "Bader charges", "method": {"name": "r²SCAN, with Bader's analysis of the density", "program": "our DFT code", "known_error": "In our tests on over 100 crystals, our DFT code's and VASP's mean charges of an element differed by 0.01 e in the median, and by about 0.3 e at most, in perchlorates, where our DFT code's match a calculation with all the electrons."}, "notes": ["A Bader charge is not an oxidation state: in a salt it's usually smaller, and in an alloy it also counts how the atoms share the space.", "Our own script averages the atoms' charges, and gives any maximum of the density on a bond between two like atoms of a non-metal or metalloid to those atoms.", "Electrons between the atoms, as in an electride, count as an atom's unless the density has a maximum there.", "The values leave out spin–orbit coupling."], "values": {"mean_charges_e": {"Y": 1.72, "Au": -1.42, "Zn": -0.15}, "mean_basin_volumes_Å3": {"Y": 15.8, "Au": 25.8, "Zn": 16.8}}, "structure": {"cell": {"a": 4.484, "b": 9.925, "c": 6.748}, "sites": [["Y", "4c", 0, 0.09, 0.25], ["Au", "4c", 0, 0.7934, 0.25], ["Zn", "8f", 0, 0.3782, 0.0602]], "relaxed_in": "r²SCAN", "starting_structure": "a calculated one from the Alexandria database"}, "ground_state": {"method": "r²SCAN", "program": "our DFT code", "energy_above_hull_meV_per_atom": 13, "magnetic_order": "none"}, "run_times": {"this_property": ["Our DFT code, r²SCAN single point with Bader charges (8 atoms, 600 k-points): 35 s on 4 vCPUs (AMD EPYC)."]}}